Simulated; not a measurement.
{"step": "Al(N(CH3)2)2(iPr-amd)* → Al(N(CH3)2)(iPr-amd)* + N(CH3)2*", "abbreviations": {"iPr-amd": "N,N'-diisopropylacetamidinate, C8H17N2"}, "face": "Ni₂Al₃(10-11)", "about": "Part of a network of reactions for the thermal atomic layer deposition of Ni2Al3 on itself. The slab was cut from the crystal at rev-vdW-DF2's lattice (a = 4.023, c = 4.895 Å), and is 8.5 Å thick, with its lowest 56% of atoms held and Al outermost. In rev-vdW-DF2 it had the lowest surface energy of 27 endings of 9 low-index faces that aren't polar, each in its smallest cell, at chemical potentials midway between those of the film's equilibria with its two neighbouring solids. In rev-vdW-DF2's tests of this slab with Cl, CO and an adatom, a finer k-mesh than the energies' moved an energy of adsorption by up to 0.01 eV (0.9%), a wider cell (where the site was the same) by 0.01 eV (0.9%), and more held layers by 0.04 eV (2.9%), where the percentages are of those energies' mean size.", "method": "Plane-wave PAW DFT in our DFT code. rev-vdW-DF2 made the structures and vibrations, from starts that learned potentials proposed, and r²SCAN+rVV10, optB88-vdW and RPBE are single points on those structures. optB88-vdW is close kin to rev-vdW-DF2, so their agreement shows little, and RPBE has no dispersion, so it binds large fragments too weakly. A star marks what is adsorbed. Each fragment is alone in its cell on a clean face, where a film that grows is crowded and rough. Energies are electronic, with no zero-point energy unless they say so. The slab is Al96Ni48, with its lowest 80 atoms held, in a cell of 1.93 nm² by 30 Å, with a dipole correction. Its k-mesh is 2×2 shifted for structures and 3×3 for energies, which are extrapolated from a Gaussian smearing of 0.2 eV. Each energy had a search for lower electronic states. rev-vdW-DF2's also tested for a magnet, and the other methods have spin only where it found one. Wavenumbers are with the slab held still, so by the reduced mass the stretch of a bond to one of its atoms is too low, by up to about half where that atom is much the lighter. Reactants and products are each at their lowest found, and apart, from runs that aren't among those timed here. Free molecules and solids were relaxed in rev-vdW-DF2 too, in cells and meshes of their own, and each method has one cutoff for them and the slab. Atoms count as bonded within 1.22 times the sum of their covalent radii plus 0.1 Å, and hollows of different stacking aren't told apart.", "search": "The learned potential PET-MAD began 18 scans and 40 guesses with the bonds half made, and refined the lowest, which it also tried at 24 other places. Another learned potential climbed from 32 copies of the lowest tops. DFT tried 3 of the lowest paths, and a lower one may exist. Moves between sites and conformers are taken to be faster than the step. One calculator jumped between all these structures, which is the likely cause of any warning on its trajectory's energy.", "known_errors": ["Against 15 barriers of small molecules on Ru, Rh, Ir and NiAl, derived from measurements (three are those of functionals that match molecular beams, one of them RPBE), the mean absolute error was 0.41 eV (46% of the mean size) in rev-vdW-DF2, 0.50 (55%) in r²SCAN+rVV10, 0.35 (39%) in optB88-vdW and 0.16 (18%) in RPBE. On average rev-vdW-DF2 put the 7 from the gas 0.56 eV (77%) too low, the 5 splittings on the surface 0.29 eV (31%) too low and the 3 recombinations 0.28 eV (22%) too high. In rev-vdW-DF2, 29 differences between them of over 0.2 eV (0.87 on average) were 58% off, and 86% had the right sign. So rev-vdW-DF2 missed our pass mark (0.2 eV and 25%, with differences under 50% off and 85% right in sign). RPBE met it. Trends between faces are barely tested. No measured case had a halogen, a precursor or a large ligand, or was on Mo or a silicide.", "In all 26 whole reactions that were checked against tabulated enthalpies (of metal halides, carbonyls and RuO₄), all four methods put the way from the gaseous precursor to the film too far uphill, by a mean 1.6 to 1.9 eV a molecule (47% to 57% of the mean size). Their spread doesn't show this error, and how it's shared among the steps is unknown.", "A random 162 steps were searched again on PET-MAD alone, about three times as hard and from another seed. In rev-vdW-DF2 its top was over 0.1 eV lower (about 14% of a typical barrier) in 24, and that much higher in 11. Only 10 of the lower ones were converged saddles that lead to the products, and those were at most 0.5 eV lower.", "As a test of the program alone, VASP made r²SCAN+rVV10 single points on the same structures for 1099 steps of smaller fragments without spin. Its barriers differed from our DFT code's by a mean 0.004 eV (0.6% of their mean size), and by at most 0.03."], "outcome": "The top is a saddle that was converged on DFT's forces, with a negative curvature along its mode. DFT relaxations from its two sides gave the structures before and after it. Those could stop at 0.05 eV/Å, so either may be a shelf and no true minimum.", "top_above_the_reactants_eV": {"rev-vdW-DF2": 0.42, "r²SCAN+rVV10": 0.49, "optB88-vdW": 0.4, "RPBE": 0.35, "range": "0.14 eV, 34% of their mean size (0.09 eV without RPBE)"}, "top_above_the_free_molecule_eV": {"rev-vdW-DF2": -2.1, "r²SCAN+rVV10": -2.25, "optB88-vdW": -2.21, "RPBE": 0.12, "range": "2.37 eV, 142% of their mean size (0.15 eV without RPBE)", "signs": "differ, but only by RPBE's"}, "reaction_energy_eV": {"rev-vdW-DF2": -0.74, "r²SCAN+rVV10": -0.66, "optB88-vdW": -0.78, "RPBE": -0.56, "range": "0.22 eV, 32% of their mean size (0.12 eV without RPBE)", "signs": "agree"}, "rates": {"about": "By transition-state theory, at kT/h over the highest in free energy of the top and the two sides, with no tunnelling, diffusion or count of equivalent paths. Where two fragments meet, a constant is per site, and is to be multiplied by both coverages. The adsorbate's atoms vibrate harmonically on a rigid slab, with imaginary modes and those under 50 cm⁻¹ raised to that, which understates the entropy of what is loosely bound.", "°C": [200, 300, 400], "forward": {"rev-vdW-DF2_zero_point_change_to_the_top_eV": -0.05, "rev-vdW-DF2_prefactor_over_the_top_at_300_°C_per_s": "7.5e+12", "log10_rate_constant_per_s": {"rev-vdW-DF2": [8.9, 9.7, 10.2], "r²SCAN+rVV10": [8.2, 9.0, 9.7], "optB88-vdW": [9.1, 9.8, 10.3], "RPBE": [9.7, 10.3, 10.7], "range": [1.5, 1.3, 1.0], "range_without_RPBE": [0.9, 0.8, 0.6]}}, "backward": {"rev-vdW-DF2_zero_point_change_to_the_top_eV": 0.06, "rev-vdW-DF2_prefactor_over_the_top_at_300_°C_per_s": "1.9e+13", "log10_rate_constant_per_s": {"rev-vdW-DF2": [0.3, 2.6, 4.2], "r²SCAN+rVV10": [0.4, 2.7, 4.2], "optB88-vdW": [0.1, 2.4, 4.0], "RPBE": [3.0, 4.8, 6.1], "range": [2.9, 2.4, 2.1], "range_without_RPBE": [0.3, 0.3, 0.2]}}, "from_the_gas": {"about": "Of an ideal gas that is trapped at every collision, and then either leaves or takes this step, on 15 sites a nm².", "collisions_per_site_and_s_at_10_Pa": [5000.0, 4600.0, 4200.0], "log10_chance_per_collision": {"rev-vdW-DF2": [0.0, 0.0, 0.0], "r²SCAN+rVV10": [0.0, 0.0, 0.0], "optB88-vdW": [0.0, 0.0, 0.0], "RPBE": [-11.5, -11.2, -10.9], "range": [11.5, 11.2, 10.9], "range_without_RPBE": [0.0, 0.0, 0.0]}}}, "in_rev-vdW-DF2": {"apart": {"Al(N(CH3)2)2(iPr-amd)*": "Al to 4 Al; N to 1 Al (×2)", "Al(N(CH3)2)(iPr-amd)*": "Al to 3 Al; C to 1 Al; N to 1 Al (×2)", "N(CH3)2*": "N to 2 Al"}, "along_the_path": {"before": {"eV_against_the_top_on_the_structures_mesh": -0.42, "parting_Al1–N42_Å": 2.1, "bonded": "Al to 4 Al; N to 1 Al (×2)"}, "top": {"eV_against_the_top_on_the_structures_mesh": 0.0, "parting_Al1–N42_Å": 3.06, "bonded": "Al to 4 Al; N to 1 Al (×2)"}, "after": {"eV_against_the_top_on_the_structures_mesh": -0.54, "parting_Al1–N42_Å": 3.63, "bonded": "Al to 4 Al; N to 1 Al; N to 2 Al"}}, "at_the_top": {"bonds_to_the_slab_Å": {"Al1–Al(s)": [2.73, 2.85, 3.0, 3.03], "N33–Al(s)": [1.99], "N42–Al(s)": [1.91]}, "own_bonds_Å": {"Al1–C6": 2.4, "C2–C6": 1.5, "Al1–N7": 1.97, "C6–N7": 1.34, "N7–C8": 1.47, "C8–C10": 1.53, "C8–C14": 1.53, "Al1–N18": 1.98, "C6–N18": 1.34, "N18–C19": 1.46, "C19–C21": 1.53, "C19–C25": 1.54, "Al1–N33": 2.0, "C29–N33": 1.48, "N33–C34": 1.48, "C38–N42": 1.46, "N42–C43": 1.45}, "bader_charge_e": -1.16, "bader_charges_e": {"Al1": 1.52, "C2": 0.02, "C6": 0.97, "N7": -1.34, "C8": 0.37, "C10": 0.02, "C14": 0.02, "N18": -1.31, "C19": 0.38, "C21": 0.03, "C25": 0.02, "C29": 0.3, "N33": -1.5, "C34": 0.28, "C38": 0.32, "N42": -1.38, "C43": 0.34}, "work_function_eV": {"clean": 3.88, "with_it": 2.94}, "largest_move_of_a_slab_atom_Å": 0.47, "wavenumbers_cm-1": "112i 40 49 66 70 84 87 95 106 109 117 129 155 164 171 181 182 192 196 213 218 227 232 238 247 254 261 269 276 293 300 311 313 329 335 363 383 407 425 437 474 485 488 496 547 575 670 785 815 863 893 896 897 915 921 929 935 997 1010 1021 1032 1061 1063 1071 1100 1103 1107 1109 1118 1131 1133 1141 1154 1204 1209 1219 1294 1307 1311 1337 1339 1346 1351 1362 1366 1371 1374 1387 1395 1399 1404 1408 1417 1421 1424 1428 1429 1431 1433 1434 1438 1444 1445 1452 1454 1455 1458 1463 1498 2803 2822 2840 2854 2857 2866 2873 2884 2914 2927 2930 2940 2948 2948 2954 2959 2959 2985 2997 2998 3007 3009 3010 3015 3022 3025 3032 3040 3059", "structure_Å": "Al1 0.00 0.00 2.27; C2 0.47 -1.38 5.88; H3 0.60 -2.46 5.85; H4 1.37 -0.93 6.32; H5 -0.37 -1.16 6.55; C6 0.22 -0.82 4.51; N7 -0.36 -1.49 3.50; C8 -1.12 -2.74 3.58; H9 -1.69 -2.75 2.63; C10 -2.15 -2.79 4.72; H11 -1.69 -2.99 5.69; H12 -2.86 -3.61 4.51; H13 -2.72 -1.86 4.79; C14 -0.26 -4.00 3.56; H15 0.36 -4.03 2.66; H16 0.39 -4.09 4.44; H17 -0.92 -4.89 3.54; N18 0.60 0.40 4.11; C19 1.31 1.36 4.97; H20 2.19 0.85 5.42; C21 1.83 2.53 4.13; H22 0.99 3.12 3.73; H23 2.44 2.20 3.29; H24 2.43 3.20 4.76; C25 0.43 1.89 6.11; H26 1.01 2.58 6.74; H27 0.04 1.09 6.75; H28 -0.42 2.45 5.70; C29 -2.86 0.27 2.85; H30 -3.81 0.82 2.70; H31 -2.68 0.21 3.94; H32 -2.98 -0.74 2.45; N33 -1.75 0.97 2.18; C34 -1.67 2.33 2.75; H35 -2.59 2.90 2.53; H36 -1.54 2.28 3.84; H37 -0.81 2.87 2.32; C38 3.44 -0.38 2.71; H39 3.29 0.60 2.23; H40 3.13 -0.30 3.77; H41 4.54 -0.59 2.72; N42 2.70 -1.42 2.01; C43 2.87 -2.66 2.72; H44 3.94 -2.96 2.80; H45 2.46 -2.60 3.75; H46 2.34 -3.49 2.22; Al(s) -0.93 -1.74 -0.04; Al(s) 1.06 1.26 0.09; Al(s) -1.74 0.88 0.20; Al(s) 1.82 -1.36 0.32"}}, "notes": ["Whatever has over nine atoms other than H is in a wider cell than the rest. Each energy is taken against its own cell's clean slab.", "No barrier was sought between the gas and its adsorbed state."], "run_times": ["a search for a fragment's poses with the learned potential PET-MAD (190 atoms): 2,931 s on 16 vCPUs (Intel Xeon).", "a search for a step's saddles with the learned potential PET-MAD (190 atoms): 2,247 s on 16 vCPUs (AMD EPYC).", "rev-vdW-DF2 search for a saddle and its ends in our DFT code, with the learned potential PET-MAD choosing the steps, 2 runs (190 atoms): 847 to 2,065 s each on 16 vCPUs (AMD EPYC).", "rev-vdW-DF2 relaxation of a slab in our DFT code (144 atoms): 128 s on 16 vCPUs (Intel Xeon).", "a run of our DFT code that needed more memory, 2 runs (144 to 190 atoms): 207 to 572 s each on 16 vCPUs (AMD EPYC, Intel Xeon).", "rev-vdW-DF2 single point on a slab in our DFT code, with a search for lower electronic states, 2 runs (144 to 190 atoms): 515 to 524 s each on 32 vCPUs (AMD EPYC).", "r²SCAN+rVV10 single point on a slab in our DFT code, with a search for lower electronic states, 2 runs (144 to 190 atoms): 364 to 399 s each on 16 vCPUs (AMD EPYC, Intel Xeon).", "optB88-vdW single point on a slab in our DFT code, with a search for lower electronic states, 2 runs (144 to 190 atoms): 139 to 301 s each on 16 vCPUs (AMD EPYC, Intel Xeon).", "RPBE single point on a slab in our DFT code, with a search for lower electronic states, 2 runs (144 to 190 atoms): 118 to 268 s each on 16 vCPUs (AMD EPYC, Intel Xeon).", "rev-vdW-DF2 single point on a slab in our DFT code, with a search for lower electronic states (144 atoms): 91 s on 16 vCPUs (Intel Xeon).", "searches for saddles and their ends with a learned potential, and not DFT (190 atoms): 47 s on one shared H100.", "rev-vdW-DF2 force constants of an adsorbate by finite differences in our DFT code, 8 runs (190 atoms): 1,270 to 5,344 s each on 16 vCPUs (AMD EPYC, Intel Xeon)."]}